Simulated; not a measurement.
{"formula": "Rb5NaBi2", "space_group": "P6_3/mmc", "property": "electric field gradients and quadrupole couplings", "method": {"name": "r²SCAN+rVV10", "program": "dft", "known_error": "In our tests on 74 crystals, 83 quadrupole couplings of various elements lay typically 10% from the measured ones, and within 25% four times in five, though small ones can be far off."}, "notes": ["The gradients are for atoms at rest. Vzz is the tensor's principal value of largest size. A coupling is the size of eQVzz/h, for the isotope's tabulated quadrupole moment Q (Stone, IAEA, INDC(NDS)-0833, 2021, and for Bi arXiv:2503.19488). A site's number counts its element's sites in the structure's order. The gradients are calculated with harder PAW data than usual, which can change the gradients at elements other than Bi by about a tenth.", "Spin–orbit coupling is left out, which can move the gradients at and beside Bi. In our tests it moved some heavy elements' by next to nothing, and Bi's in Bi₂Se₃ by over half.", "The remaining notes are on the crystal's structure and ground state.", "Without spin–orbit coupling, the gap in r²SCAN+rVV10 of a compound of Pb, Bi or Po can be far wider than the real one, as it is in PbTe and Bi₂Te₃.", "With spin–orbit coupling a gap in r²SCAN+rVV10 is usually too narrow, so it needn't be nearer the real one than the gap without."], "structure": {"cell": {"a": 6.448, "c": 22.158}, "sites": [["Rb", "2c", "1/3", "2/3", 0.25], ["Rb", "4e", 0, 0, 0.1268], ["Rb", "4f", "1/3", "2/3", 0.0524], ["Na", "2d", "1/3", "2/3", 0.75], ["Bi", "4f", "1/3", "2/3", 0.6167]], "relaxed_in": "r²SCAN+rVV10", "starting_structure": "a calculated one from the Alexandria database"}, "values": {"sites": {"Rb1": {"Vzz_1e21_V_per_m2": -1.21, "asymmetry": 0.0, "isotope": "87Rb", "quadrupole_coupling_size_MHz": 3.91, "highest_NQR_line_MHz": 1.96}, "Rb2": {"Vzz_1e21_V_per_m2": 7.9, "asymmetry": 0.0, "isotope": "87Rb", "quadrupole_coupling_size_MHz": 25.5, "highest_NQR_line_MHz": 12.8}, "Rb3": {"Vzz_1e21_V_per_m2": -1.43, "asymmetry": 0.0, "isotope": "87Rb", "quadrupole_coupling_size_MHz": 4.63, "highest_NQR_line_MHz": 2.32}, "Na": {"Vzz_1e21_V_per_m2": -3.11, "asymmetry": 0.0, "isotope": "23Na", "quadrupole_coupling_size_MHz": 7.82, "highest_NQR_line_MHz": 3.91}, "Bi": {"Vzz_1e21_V_per_m2": 9.34, "asymmetry": 0.0, "Vzz_axis": "along c (towards a neighbouring Na)", "isotope": "209Bi", "quadrupole_coupling_size_MHz": 95.3, "highest_NQR_line_MHz": 15.9}}}, "ground_state": {"method": "r²SCAN+rVV10", "program": "dft", "energy_above_hull_meV_per_atom": 49, "magnetic_order": "none"}, "notes_on_the_results": {"notes": ["By Löwdin's projections, Bi's p orbital along the axis of Vzz holds 1.50 electrons, and the two across it 1.58 each on average. These counts move charge from anions to cations, so they compare only between sites with like neighbours, and to about 0.03 electron. In our tests an imbalance of under 0.2 electron followed the gradient poorly.", "The remaining notes are on the crystal's structure and ground state.", "Spin–orbit coupling takes the ground state's density of states at the Fermi level from 0.00 to 0.22 per eV per atom."]}, "run_times": {"this_property": ["r²SCAN+rVV10 single point with electric field gradients (16 atoms, 72 k-points, 800 eV cutoff): 4.4 min on 4 vCPUs (Intel Xeon).", "r²SCAN+rVV10 single point (16 atoms, 72 k-points): 81 s on 4 vCPUs (Intel Xeon).", "Together these used 23 vCPU-minutes."]}}